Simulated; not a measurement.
{"formula": "RbGdSeS", "space_group": "R3m", "property": "band gap", "method": {"name": "HSE06, without phonons or spin–orbit coupling", "program": "dft", "known_error": "In our tests on 150 semiconductors to which it gave 1 to 4 eV, HSE06 missed the measured gap by 0.3 eV on average, and was up to about 1 eV too narrow in ionic ones."}, "notes": ["Whether the gap is direct is judged in the zone of the magnetic cell, which is twice as large as the crystal's primitive cell and folds its bands.", "HSE06 with spin–orbit coupling isn't set up here for magnets.", "The remaining notes are on the crystal's structure and ground state.", "r²SCAN+rVV10 can choose the wrong magnetic order, or give one to a crystal that really has none."], "structure": {"cell": {"a": 4.164, "c": 23.271}, "sites": [["Rb", "3a", 0, 0, 0], ["Gd", "3a", 0, 0, 0.4948], ["Se", "3a", 0, 0, 0.2309], ["S", "3a", 0, 0, 0.7661]], "relaxed_in": "r²SCAN+rVV10", "starting_structure": "a calculated one from the Open Quantum Materials Database"}, "values": {"band_gap_eV": 2.88, "gap_type": "indirect", "least_direct_gap_eV": 2.98, "band_gap_with_spin_orbit_eV": null}, "ground_state": {"method": "r²SCAN+rVV10", "program": "dft", "energy_above_hull_meV_per_atom": 4, "band_gap_eV": 2.37, "magnetic_order": "antiferromagnetic"}, "run_times": {"this_property": ["HSE06 single point with band energies (8 atoms, 36 k-points, bands at 3 k-points, spin-polarised): 83 s on 16 vCPUs (Intel Xeon)."]}}